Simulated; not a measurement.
{"formula": "KCN7", "space_group": "P2_1/c", "property": "relaxed structure and formation energy", "method": {"name": "r²SCAN", "program": "dft", "known_error": "On compounds other than oxides and halides in our tests, it missed measured formation enthalpies by 0.06 eV per atom and volumes by 1.6% on average. Its competing phases and elements may have used one too. Put on one zero, their energies agreed within 0.13 meV per atom in nine of ten, but about one magnetic run in fifty ended in another state."}, "notes": ["A learned potential took the relaxation's first steps, and DFT finished it. No distortion of lower symmetry was looked for, except any that an order of spins or orbitals brings, so the crystal may be unstable against one.", "The hull is built from a list of measured and predicted phases of these elements, in the same method. Most of those were relaxed by a learned potential and then loosely by DFT, which in a few left the potential's cell as it was.", "A label such as N1 counts that element's sites, in the structure's order.", "The formation energy is relative to bcc K, graphite and N₂ molecules.", "Our list of phases has no other structure of this formula, so none was compared.", "The gap in r²SCAN is typically 20 to 30% too narrow, by our tests."], "values": {"formation_energy_eV_per_atom": 0.207, "energy_above_hull_meV_per_atom": 384, "cohesive_energy_eV_per_atom": 4.46, "band_gap_eV": 3.65, "gap_is_direct": false, "least_direct_gap_eV": 3.67, "density_g_per_cm3": 1.87, "volume_Å3_per_atom": 14.72, "magnetic_order": "none", "dimensions_of_bonding": 3, "is_polar": false, "nearest_neighbours_Å": {"N–N": 1.13, "C–N": 1.33, "K–N": 2.84}, "neighbours": {"K": "8 N at 2.84 to 3.19 Å [1 more N at 3.31 Å]", "C": "3 N (2 at 1.33 and 1 at 1.39 Å)", "N1": "2 N at 1.31 and 1.34 Å (110° apart) and 1 K at 2.84 Å", "N2": "2 N at 1.31 and 1.35 Å (110° apart) and 2 K at 2.89 and 3.19 Å", "N3": "1 C at 1.33 Å, 1 N at 1.34 Å (C–N–N 104°) and 2 K at 2.90 and 3.05 Å", "N4 and N5": "1 C at 1.33 to 1.39 Å, 1 N at 1.23 to 1.35 Å (C–N–N 103 to 118°) and 1 K at 2.86 to 3.10 Å", "N6": "1 N at 1.13 Å and 1 K at 3.12 Å", "N7": "2 N at 1.13 and 1.23 Å (171° apart)"}, "shortest_distances_of_other_pairs_Å": {"K–C": 3.41}, "lowest_mixture_of_other_formulas": [{"formula": "N2", "space_group": "Pa-3", "share_of_atoms": 0.593, "formation_energy_eV_per_atom": -0.016, "structure_is_from": "the Materials Project"}, {"formula": "KC2N3", "space_group": "P2_1/c", "share_of_atoms": 0.222, "formation_energy_eV_per_atom": -0.256, "structure_is_from": "the Materials Project"}, {"formula": "K2CN2", "space_group": "C2/m", "share_of_atoms": 0.185, "formation_energy_eV_per_atom": -0.598, "structure_is_from": "the Materials Project"}], "energy_above_that_mixture_meV_per_atom": 384}, "measured": ["Measured at 100 K: a = 9.776 Å, b = 6.299 Å, c = 8.453 Å and β = 96.72° (Journal of the American Chemical Society, 2009; COD 4103810). The relaxed volume is 2.5% larger. In the measured cell, the relaxed fractional coordinates put every atom within 0.08 Å of its measured place. One N atom's nearest N in the measured crystal lies at 1.26 Å, and in the relaxed one those two lie 1.23 Å apart. Either the calculation or the measurement may be at fault, since published coordinates are often much less sure than the cell.", "Measured: volume 14.36 Å³/atom (100 K, diffraction)."], "structure": {"cell": {"a": 9.837, "b": 6.322, "c": 8.561, "beta": 95.66}, "sites": [["K", "4e", 0.1701, 0.233, 0.0749], ["C", "4e", 0.2828, 0.6874, 0.2598], ["N", "4e", 0.1141, 0.7239, 0.3905], ["N", "4e", 0.1613, 0.5875, 0.8616], ["N", "4e", 0.1896, 0.5756, 0.3271], ["N", "4e", 0.2696, 0.6046, 0.7779], ["N", "4e", 0.3795, 0.584, 0.1795], ["N", "4e", 0.4603, 0.2331, 0.956], ["N", "4e", 0.4595, 0.6926, 0.112]], "relaxed_in": "r²SCAN", "before_relaxation": {"source": "a measured one from the Crystallography Open Database", "space_group": "P2_1/c", "cell": {"a": 9.776, "b": 6.299, "c": 8.453, "beta": 96.72}, "sites": [["K", "4e", 0.1679, 0.235, 0.0693], ["C", "4e", 0.2826, 0.686, 0.2577], ["N", "4e", 0.1126, 0.7283, 0.3835], ["N", "4e", 0.1618, 0.5833, 0.8537], ["N", "4e", 0.1883, 0.575, 0.323], ["N", "4e", 0.2721, 0.6055, 0.7719], ["N", "4e", 0.3808, 0.578, 0.178], ["N", "4e", 0.4584, 0.2304, 0.9547], ["N", "4e", 0.4623, 0.695, 0.1115]]}}, "notes_on_the_results": {"notes": ["The relaxed crystal is itself among the listed phases, and the Materials Project or the COD lists a sample in its space group.", "No moments survive from a start with parallel spins.", "The band gap is indirect, from a point near k = (0.18, 0.03, 0.4) to the zone-boundary point k = (0.5, 0, 0). The least direct gap lies at Γ. Here k is in the reciprocal axes of the conventional cell."]}, "run_times": {"relaxation_and_ground_state": ["The learned potential PET-MAD, first guess at the structure, which DFT may not use (36 atoms): 19 s on 4 vCPUs (Intel Xeon).", "r²SCAN single point, 2 runs (36 atoms): 11 s (18 k-points, spin-polarised) and 11 s (72 k-points) on 16 vCPUs (AMD EPYC).", "r²SCAN relaxation (36 atoms, 18 k-points, 10 steps): 15 s on 16 vCPUs (AMD EPYC).", "r²SCAN single point with band energies, 2 runs (36 atoms, 18 k-points): 12 s (bands at 21 k-points) and 22 s (bands at 62 k-points) on 16 vCPUs (AMD EPYC).", "Together these used 20 vCPU-minutes."]}}